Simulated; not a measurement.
{"formula": "AgPd2Te4", "space_group": "P2/m", "property": "electric field gradients and quadrupole couplings", "method": {"name": "r²SCAN+rVV10", "program": "our DFT code", "known_error": "In our tests on 74 crystals, 83 quadrupole couplings of various elements lay typically 10% from the measured ones, and within 25% four times in five, though small ones can be far off."}, "notes": ["The gradients are for atoms at rest. Vzz is the tensor's principal value of largest size. A coupling is the size of eQVzz/h, for the isotope's tabulated quadrupole moment Q (Stone, IAEA, INDC(NDS)-0833, 2021). A site's number counts its element's sites in the structure's order.", "Spin–orbit coupling is left out, which can move the gradients at and beside Te. In our tests it moved some heavy elements' by next to nothing, and Bi's in Bi₂Se₃ by over half."], "caution": "Some of these results are doubtful; see the notes after them.", "values": {"sites": {"Ag": {"Vzz_1e21_V_per_m2": -5.16, "asymmetry": 0.05}, "Pd1": {"Vzz_1e21_V_per_m2": 2.93, "asymmetry": 0.07, "Vzz_axis": "along c", "isotope": "105Pd", "quadrupole_coupling_size_MHz": 46.8, "highest_NQR_line_MHz": 14.0}, "Pd2": {"Vzz_1e21_V_per_m2": -1.18, "asymmetry": 0.79, "Vzz_axis": "at 43° to its shortest bond (to Te)", "isotope": "105Pd", "quadrupole_coupling_size_MHz": 18.8, "highest_NQR_line_MHz": 5.15}, "Te1": {"Vzz_1e21_V_per_m2": 33.5, "asymmetry": 0.01}, "Te2": {"Vzz_1e21_V_per_m2": 11.5, "asymmetry": 0.45}}}, "structure": {"cell": {"a": 5.594, "b": 4.087, "c": 7.52, "beta": 90.1}, "sites": [["Ag", "1a", 0, 0, 0], ["Pd", "1d", 0.5, 0, 0], ["Pd", "1h", 0.5, 0.5, 0.5], ["Te", "2m", 0.2109, 0, 0.3817], ["Te", "2n", 0.3015, 0.5, 0.8264]], "relaxed_in": "r²SCAN+rVV10", "starting_structure": "a calculated one from the Alexandria database"}, "ground_state": {"method": "r²SCAN+rVV10", "program": "our DFT code", "energy_above_hull_meV_per_atom": 54, "magnetic_order": "none"}, "notes_on_the_results": {"notes": ["At Pd2, a coarser mesh of k-points changes the gradient by 7%.", "By Löwdin's projections, Pd1's d orbitals hold 9.31 electrons, and dxy + dx²−y² − (dxz + dyz)/2 − dz² is −0.05, with z along the axis of Vzz; Pd2's d orbitals hold 9.19 electrons, and dxy + dx²−y² − (dxz + dyz)/2 − dz² is 0.00, with z along the axis of Vzz. These counts move charge from anions to cations, so they compare only between sites with like neighbours, and to about 0.03 electron. A positive imbalance makes Vzz more positive, but uneven p orbitals, which aren't counted, often outweigh it.", "The gradient at Pd1 and Pd2 is what is left of large parts that cancel. In our repeats of gradients over 0.3 × 10²¹ V/m² that passed our other checks, our DFT code's and VASP's sizes differed by over a quarter at 3 of 36 sites of Pd and 12 of 55 of Pt.", "At Ag, Te1 and Te2, a coarser mesh of k-points may change the gradient by up to a quarter, or by 0.04 × 10²¹ V/m² where it is small."]}, "run_times": {"this_property": ["Our DFT code, r²SCAN+rVV10 single point with electric field gradients, 2 runs (7 atoms): 19 s (1,056 k-points) and 34 s (2,240 k-points) on 16 vCPUs (AMD EPYC).", "Our DFT code, r²SCAN+rVV10 single point (7 atoms, 540 k-points): 14 s on 16 vCPUs (AMD EPYC).", "Together these used 18 vCPU-minutes."]}}